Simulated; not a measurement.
{"series": "Ti on Y's site in different crystals", "what_changes": "the host, in order of its band gap", "about": "These values are gathered from the members' own records, and the series may have further members that aren't given here. A pair of members is compared in the methods that have both. The methods disagree on it if two put it in opposite orders, each by more than any stated margin, and it's otherwise too close to tell if one is within that margin. Signs are counted likewise. A percentage is null where the mean size is within the margin. Agreement between methods doesn't show that they're right.", "quantities": [{"quantity": "the donor level, at which it stops being positive, in eV below the conduction-band bottom", "methods_and_checks": ["Each member is one guest atom in a supercell at one k-point, corrected for the cell's size, and usually by a larger cell in r²SCAN, which in narrow gaps has four. With VASP its structures were searched for in PBEsol and relaxed in r²SCAN, with rVV10 where that is named. The hybrids HSE06 and DD-RSH-CAM, in our DFT code, start mainly from those and from each other's, and r²SCAN's levels are set against HSE06's band edges, so the three aren't independent. Spin–orbit coupling is left out. Where an element has several sites, members may be on different ones. A value that isn't settled is left out, and the members' own records have further doubts. On 104 measured levels r²SCAN was 14% of the gap off on average, which passed our mark. It missed on 3d metals on a site and in Ge. On 105 measured levels HSE06 was 13% of the gap off on average, which passed our mark. It missed on 3d metals on a site, on interstitials and in Ge. On 98 measured levels DD-RSH-CAM was 16% of the gap off on average, which passed our mark. It missed on 3d metals on a site, on interstitials, in Ge, on single acceptors, on interstitial hydrogen and on 3d metals. The tests of the method as it's run here weren't blind: the calculation, and our rules for which values count, were refined after results on those cases had been seen, though nothing was fitted to them. In earlier blind tests against measurement, all three passed our mark on hydrogen and missed it on single donors, and r²SCAN passed it on 3d metals and missed it on single acceptors. A level in the gap is never negative, so the tally of signs says nothing here."], "members": [{"member": "YAl3N4 (Cm)", "note": "It rests on a trapped carrier's orbital in r²SCAN.", "r²SCAN": 0.75, "HSE06": 0.38, "DD-RSH-CAM": 0.64}, {"member": "Y2O3 (Ia-3)", "r²SCAN": 1.67, "HSE06": 2.0, "DD-RSH-CAM": 2.79}, {"member": "Y3Al5O12 (Ia-3d)", "r²SCAN": 2.95, "HSE06": 3.33, "DD-RSH-CAM": 4.32}, {"member": "YOF (R-3m)", "r²SCAN": 2.38, "HSE06": 2.56, "DD-RSH-CAM": 3.56}], "agreement": {"margin": 0.05, "all methods": {"on_each_member's_sign": {"agree": 4, "disagree": 0}, "on_each_pair's_order": {"agree": 6, "disagree": 0}}, "HSE06 against r²SCAN": {"on_each_member's_sign": {"agree": 4, "disagree": 0}, "on_each_pair's_order": {"agree": 6, "disagree": 0}, "mean_difference": 0.13, "mean_absolute_difference_as_percent_of_the_mean_size": 16.3, "mean_absolute_difference_in_changes_between_members_as_percent_of_their_mean_size": 32.8}, "DD-RSH-CAM against r²SCAN": {"on_each_member's_sign": {"agree": 4, "disagree": 0}, "on_each_pair's_order": {"agree": 6, "disagree": 0}, "mean_difference": 0.89, "mean_absolute_difference_as_percent_of_the_mean_size": 48.8, "mean_absolute_difference_in_changes_between_members_as_percent_of_their_mean_size": 61.6}}}, {"quantity": "the acceptor level, at which it turns negative, in eV above the valence-band top", "methods_and_checks": ["Each member is one guest atom in a supercell at one k-point, corrected for the cell's size, and usually by a larger cell in r²SCAN, which in narrow gaps has four. With VASP its structures were searched for in PBEsol and relaxed in r²SCAN, with rVV10 where that is named. The hybrids HSE06 and DD-RSH-CAM, in our DFT code, start mainly from those and from each other's, and r²SCAN's levels are set against HSE06's band edges, so the three aren't independent. Spin–orbit coupling is left out. Where an element has several sites, members may be on different ones. A value that isn't settled is left out, and the members' own records have further doubts. On 104 measured levels r²SCAN was 14% of the gap off on average, which passed our mark. It missed on 3d metals on a site and in Ge. On 105 measured levels HSE06 was 13% of the gap off on average, which passed our mark. It missed on 3d metals on a site, on interstitials and in Ge. On 98 measured levels DD-RSH-CAM was 16% of the gap off on average, which passed our mark. It missed on 3d metals on a site, on interstitials, in Ge, on single acceptors, on interstitial hydrogen and on 3d metals. The tests of the method as it's run here weren't blind: the calculation, and our rules for which values count, were refined after results on those cases had been seen, though nothing was fitted to them. In earlier blind tests against measurement, all three passed our mark on hydrogen and missed it on single donors, and r²SCAN passed it on 3d metals and missed it on single acceptors. A level in the gap is never negative, so the tally of signs says nothing here."], "members": [{"member": "YAl3N4 (Cm)", "note": "None is counted, though there may be one, in each method."}, {"member": "Y2O3 (Ia-3)", "r²SCAN": 5.26, "HSE06": 5.24, "DD-RSH-CAM": 6.24}, {"member": "Y3Al5O12 (Ia-3d)", "r²SCAN": 5.01, "HSE06": 4.95, "DD-RSH-CAM": 5.96}, {"member": "YOF (R-3m)", "r²SCAN": 5.05, "HSE06": 5.11, "DD-RSH-CAM": 6.18}], "agreement": {"margin": 0.05, "all methods": {"on_each_member's_sign": {"agree": 3, "disagree": 0}, "on_each_pair's_order": {"agree": 2, "disagree": 0, "too_close_to_tell": 1}}, "HSE06 against r²SCAN": {"on_each_member's_sign": {"agree": 3, "disagree": 0}, "on_each_pair's_order": {"agree": 2, "disagree": 0, "too_close_to_tell": 1}, "mean_difference": -0.00667, "mean_absolute_difference_as_percent_of_the_mean_size": 0.9, "mean_absolute_difference_in_changes_between_members_as_percent_of_their_mean_size": 48.0}, "DD-RSH-CAM against r²SCAN": {"on_each_member's_sign": {"agree": 3, "disagree": 0}, "on_each_pair's_order": {"agree": 2, "disagree": 0, "too_close_to_tell": 1}, "mean_difference": 1.02, "mean_absolute_difference_as_percent_of_the_mean_size": 20.0, "mean_absolute_difference_in_changes_between_members_as_percent_of_their_mean_size": 72.0}}}, {"quantity": "formation energy from the elements at 0 K, with the Fermi level in mid-gap, in eV", "methods_and_checks": ["The guest comes from its element at 0 K, and any atom that it replaces returns to its own, so no compound limits their chemical potentials. The Fermi level is in the middle of HSE06's gap, and each method has its own lowest charge there. The elements have r²SCAN's structures and magnetic orders in each method, but for weak moments and moves worth under 0.05 eV, and any change that r²SCAN found in a larger supercell is added in each. Unless it's noted otherwise, the r²SCAN and rev-vdW-DF2 values are VASP's, shifted by our DFT code's difference from it on single points in r²SCAN. The HSE06 value comes from the same code and supercells as its levels, with no dispersion forces. The rev-vdW-DF2 value comes from single points in VASP on r²SCAN's structures and spins, at each charge within 0.5 eV of the lowest in r²SCAN. HSE06's and rev-vdW-DF2's formation energies haven't been checked against measurements."], "members": [{"member": "YAl3N4 (Cm)", "note": "HSE06's value rests on elemental Ti and Y, and a hybrid is poorly suited to a metal with partly filled d bands.", "r²SCAN": -1.98, "HSE06": -1.98, "rev-vdW-DF2": -1.83}, {"member": "Y2O3 (Ia-3)", "note": "HSE06's value rests on elemental Ti and Y, and a hybrid is poorly suited to a metal with partly filled d bands.", "r²SCAN": 1.29, "HSE06": 1.29, "rev-vdW-DF2": 1.39}, {"member": "Y3Al5O12 (Ia-3d)", "note": "The charge in mid-gap is +1 in r²SCAN, 0 in HSE06, +1 in rev-vdW-DF2. HSE06's value rests on elemental Ti and Y, and a hybrid is poorly suited to a metal with partly filled d bands.", "r²SCAN": 2.84, "HSE06": 2.68, "rev-vdW-DF2": 2.74}, {"member": "YOF (R-3m)", "r²SCAN": 2.19, "rev-vdW-DF2": 2.24}], "agreement": {"margin": 0.1, "all methods": {"on_each_member's_sign": {"agree": 4, "disagree": 0}, "on_each_pair's_order": {"agree": 6, "disagree": 0}}, "rev-vdW-DF2 against r²SCAN": {"on_each_member's_sign": {"agree": 4, "disagree": 0}, "on_each_pair's_order": {"agree": 6, "disagree": 0}, "mean_difference": 0.05, "mean_absolute_difference_as_percent_of_the_mean_size": 4.8, "mean_absolute_difference_in_changes_between_members_as_percent_of_their_mean_size": 5.2}, "HSE06 against r²SCAN": {"on_each_member's_sign": {"agree": 3, "disagree": 0}, "on_each_pair's_order": {"agree": 3, "disagree": 0}, "mean_difference": -0.0533, "mean_absolute_difference_as_percent_of_the_mean_size": 2.6, "mean_absolute_difference_in_changes_between_members_as_percent_of_their_mean_size": 3.3}}}]}